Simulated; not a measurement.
{"material": "amorphous B₀.₉Y₀.₁O₁.₅ on InSb", "family": "amorphous insulators on silicon, germanium and other cubic channels", "design": {"channel": "InSb", "host": "B", "guest": "Y", "share": 0.1, "nitrogen": 0}, "what": "one periodic stack of amorphous B₀.₉Y₀.₁O₁.₅ and InSb(001), with two interfaces", "formula": "In48Y9B81O147Sb40", "method": "A stack is periodic, with two abrupt interfaces on InSb(001), and has no native oxide, interlayer, hydrogen or fixed charge. Both of the channel's faces end in In. The insulator has just enough extra anions to take the electrons of the faces' cut bonds. The insulator was melted and quenched between the faces by the learned potential PET-MAD, with every mass set to 25 u, under restraints that keep the channel whole, its back bonds free of anions, the anions apart and the film unpolarised. Then r²SCAN relaxed it for up to about eight steps at one k-point, with the channel's inner planes held, and lined up the two sides by the potentials at their atoms. The insulator's edges are medians over 6 cells of the glass alone, which PET-MAD quenched and r²SCAN relaxed. They are from PBE0 with 1/ε∞ of exact exchange, in one snapshot of PET-MAD's zero-point and 300 K vibrations. The channel's edges are HSE06's at r²SCAN's lattice, with the valence edge raised as spin–orbit coupling raises r²SCAN's. The code is our DFT code, but for the channel's lattice and spin–orbit shift and the glass's ε∞, which are VASP's.", "check_against_measurements": {"summary": "This method failed its check, against internal photoemission from one group on 12 channels and photoemission from seven groups on silicon. Between channels, a change in the insulator's conduction edge over the channel's valence edge was 0.68 eV off (root mean square), where 0.5 was allowed and predicting no change gives 0.70. A change of insulator was 0.69 eV off for electrons, against 0.64, and 0.87 for holes, against 0.92. Without silica, both were about twice as far off as predicting no change. Against internal photoemission, the conduction edges of insulators other than silica lay 0.5 eV too low on silicon, on average, and 0.5 eV too high on germanium. Barriers for holes were 0.7 eV too high on average, and Al₂O₃'s and HfO₂'s on silicon 0.9 to 2.3 eV too high. Nine of the alloy channels weren't compared, SiGe among them. The channel's gap, which the barrier for electrons subtracts, is unchecked, as are the density, the permittivity and the bonds.", "properties": {}}, "caveats": ["The potential feels no long-range field, and it sets where the ions near the interface end up, and so the interface's dipole. Melting eight pairs again in r²SCAN moved their mean barriers by up to 0.7 eV, and the standard errors leave that out.", "A stack has a gap if r²SCAN gives it over 0.3 eV at its one k-point. The others are averaged in, and the mean is unsound if they are the majority.", "By our own rule, a cell is partly crystallised if its cations' strongest Bragg peak is over half a perfect crystal's. Glassy ones have 0.15 to 0.4 of it, and some lie between.", "The hybrid's gaps of these glasses can miss those of real films by about 2 eV either way. Silica's is 9.9 eV against a measured 8.9 (Afanas'ev and Stesmans, 2000)."], "caution": "Some of these results are doubtful; see the notes after them.", "this_stack": {"electron_barrier_ev": 5.089, "hole_barrier_ev": 4.102, "r2scan_gap_at_one_k_point_ev": 1.172}, "mean_of_all_stacks": {"electron_barrier_ev": 4.911, "hole_barrier_ev": 4.281, "percent_with_a_gap": 100.0}, "partly_crystallised": false, "strongest_bragg_peak_of_the_cations": 0.103, "mean_atom_of_the_channel_faces": {"bonds_to_insulator_anions": 2.25, "bonds_to_insulator_cations": 0.0, "bonds_along_the_face": 0.0, "share_with_under_four_bonds": 0.0}, "largest_force_left_ev_angstrom": 1.212, "quench_ps": 14.7, "structure_from_learned_potential": {"lattice_angstrom": [[13.113, 0.0, 0.0], [0.0, 13.113, 0.0], [0.0, 0.0, 36.691]], "sites_fractional": [["In", 0.0054, 0.9968, 0.4413], ["In", 0.2035, 0.2044, 0.4442], ["In", 0.0149, 0.5316, 0.4312], ["In", 0.2609, 0.7515, 0.436], ["In", 0.5181, 0.0336, 0.4457], ["In", 0.7768, 0.2235, 0.4446], ["In", 0.4898, 0.4599, 0.4441], ["In", 0.7468, 0.7743, 0.458], ["Sb", 0.1294, 0.373, 0.4002], ["Sb", 0.3665, 0.1266, 0.4021], ["Sb", 0.124, 0.8704, 0.3978], ["Sb", 0.3878, 0.612, 0.4014], ["Sb", 0.6426, 0.3631, 0.4038], ["Sb", 0.8882, 0.1176, 0.3941], ["Sb", 0.6219, 0.8786, 0.4054], ["Sb", 0.857, 0.6458, 0.4022], ["In", 0.0053, 0.2574, 0.3548], ["In", 0.251, 1.0, 0.3565], ["In", 0.9926, 0.7461, 0.3562], ["In", 0.2529, 0.499, 0.3567], ["In", 0.5014, 0.2526, 0.3587], ["In", 0.7447, 0.9943, 0.3573], ["In", 0.5035, 0.752, 0.3585], ["In", 0.7523, 0.5031, 0.3584], ["Sb", 0.125, 0.125, 0.3127], ["Sb", 0.375, 0.375, 0.3127], ["Sb", 0.125, 0.625, 0.3127], ["Sb", 0.375, 0.875, 0.3127], ["Sb", 0.625, 0.125, 0.3127], ["Sb", 0.875, 0.375, 0.3127], ["Sb", 0.625, 0.625, 0.3127], ["Sb", 0.875, 0.875, 0.3127], ["In", 0.0, 0.0, 0.268], ["In", 0.25, 0.25, 0.268], ["In", 0.0, 0.5, 0.268], ["In", 0.25, 0.75, 0.268], ["In", 0.5, 0.0, 0.268], ["In", 0.75, 0.25, 0.268], ["In", 0.5, 0.5, 0.268], ["In", 0.75, 0.75, 0.268], ["Sb", 0.125, 0.375, 0.2234], ["Sb", 0.375, 0.125, 0.2234], ["Sb", 0.125, 0.875, 0.2234], ["Sb", 0.375, 0.625, 0.2234], ["Sb", 0.625, 0.375, 0.2234], ["Sb", 0.875, 0.125, 0.2234], ["Sb", 0.625, 0.875, 0.2234], ["Sb", 0.875, 0.625, 0.2234], ["In", 0.0, 0.25, 0.1787], ["In", 0.25, 0.0, 0.1787], ["In", 0.0, 0.75, 0.1787], ["In", 0.25, 0.5, 0.1787], ["In", 0.5, 0.25, 0.1787], ["In", 0.75, 0.0, 0.1787], ["In", 0.5, 0.75, 0.1787], ["In", 0.75, 0.5, 0.1787], ["Sb", 0.125, 0.125, 0.134], ["Sb", 0.375, 0.375, 0.134], ["Sb", 0.125, 0.625, 0.134], ["Sb", 0.375, 0.875, 0.134], ["Sb", 0.625, 0.125, 0.134], ["Sb", 0.875, 0.375, 0.134], ["Sb", 0.625, 0.625, 0.134], ["Sb", 0.875, 0.875, 0.134], ["In", 0.0026, 0.9949, 0.0893], ["In", 0.2358, 0.2653, 0.0935], ["In", 0.9998, 0.5016, 0.0903], ["In", 0.2541, 0.7476, 0.0871], ["In", 0.4965, 0.0058, 0.0897], ["In", 0.7482, 0.2473, 0.087], ["In", 0.5024, 0.4971, 0.0883], ["In", 0.7477, 0.7527, 0.0914], ["Sb", 0.135, 0.3913, 0.0441], ["Sb", 0.3652, 0.1441, 0.0542], ["Sb", 0.1316, 0.8802, 0.0424], ["Sb", 0.3848, 0.6231, 0.0419], ["Sb", 0.6155, 0.3669, 0.0418], ["Sb", 0.8707, 0.1075, 0.0438], ["Sb", 0.6289, 0.8803, 0.048], ["Sb", 0.8733, 0.6282, 0.0498], ["In", 0.0167, 0.2396, 0.0143], ["In", 0.2378, 0.0426, 0.0066], ["In", 0.9974, 0.7519, 0.005], ["In", 0.2764, 0.4916, 0.9939], ["In", 0.4789, 0.2413, 0.9993], ["In", 0.772, 0.954, 0.9972], ["In", 0.5219, 0.7471, 0.0025], ["In", 0.7587, 0.4914, 0.0065], ["B", 0.971, 0.3448, 0.5307], ["B", 0.6009, 0.1665, 0.4887], ["O", 0.4441, 0.7238, 0.677], ["O", 0.9723, 0.7925, 0.8352], ["O", 0.6404, 0.695, 0.973], ["O", 0.2814, 0.9639, 0.8406], ["O", 0.7582, 0.3097, 0.7043], ["O", 0.3064, 0.402, 0.6175], ["O", 0.3339, 0.0379, 0.9633], ["B", 0.1108, 0.6143, 0.8575], ["Y", 0.1535, 0.8516, 0.8399], ["B", 0.8737, 0.1651, 0.8418], ["O", 0.6421, 0.7665, 0.7236], ["O", 0.7961, 0.0967, 0.84], ["O", 0.6173, 0.0071, 0.5309], ["O", 0.7568, 0.2662, 0.9597], ["O", 0.8787, 0.8672, 0.4588], ["O", 0.4999, 0.4268, 0.5609], ["O", 0.3583, 0.8306, 0.5186], ["O", 0.2677, 0.68, 0.6747], ["O", 0.6635, 0.9145, 0.6214], ["B", 0.9078, 0.4936, 0.4993], ["O", 0.2169, 0.7977, 0.5555], ["Y", 0.8413, 0.5855, 0.7933], ["O", 0.649, 0.2315, 0.5131], ["B", 0.3686, 0.0068, 0.8527], ["B", 0.8358, 0.942, 0.6819], ["O", 0.1549, 0.5782, 0.5231], ["B", 0.86, 0.801, 0.9414], ["O", 0.3949, 0.7784, 0.865], ["B", 0.0901, 0.044, 0.6476], ["B", 0.4365, 0.1438, 0.7112], ["B", 0.8532, 0.2921, 0.5766], ["B", 0.4253, 0.3558, 0.9409], ["O", 0.5255, 0.6096, 0.6106], ["O", 0.2167, 0.8204, 0.6179], ["O", 0.7662, 0.263, 0.5593], ["O", 0.2358, 0.1684, 0.7795], ["B", 0.6634, 0.8437, 0.5926], ["B", 0.754, 0.2105, 0.9248], ["B", 0.9806, 0.5047, 0.7246], ["O", 0.2225, 0.7298, 0.4956], ["O", 0.4628, 0.0445, 0.7009], ["O", 0.981, 0.79, 0.7297], ["O", 0.9001, 0.0203, 0.6936], ["O", 0.0863, 0.8565, 0.8934], ["B", 0.9447, 0.6987, 0.8508], ["O", 0.3711, 0.8588, 0.4538], ["O", 0.6195, 0.127, 0.8508], ["O", 0.7516, 0.4829, 0.6847], ["B", 0.3402, 0.4745, 0.701], ["O", 0.0957, 0.2547, 0.679], ["O", 0.88, 0.8372, 0.9762], ["B", 0.189, 0.291, 0.9016], ["O", 0.9545, 0.9795, 0.8804], ["B", 0.941, 0.1839, 0.9332], ["O", 0.4492, 0.838, 0.7515], ["O", 0.2927, 0.0962, 0.55], ["B", 0.1031, 0.6155, 0.7936], ["O", 0.8495, 0.4149, 0.8035], ["B", 0.4366, 0.0429, 0.9651], ["O", 0.4395, 0.4216, 0.912], ["O", 0.908, 0.8313, 0.9101], ["O", 0.129, 0.7982, 0.6729], ["O", 0.196, 0.228, 0.9333], ["B", 0.9538, 0.599, 0.6023], ["B", 0.8947, 0.8496, 0.815], ["B", 0.7584, 0.4119, 0.7117], ["B", 0.5835, 0.6667, 0.5896], ["O", 0.6226, 0.6774, 0.8675], ["B", 0.1447, 0.4843, 0.9044], ["B", 0.4573, 0.8561, 0.8762], ["B", 0.4024, 0.8715, 0.4878], ["Y", 0.6785, 0.7888, 0.6699], ["B", 0.0033, 0.0358, 0.8543], ["O", 0.4674, 0.2595, 0.9412], ["B", 0.8446, 0.3017, 0.9736], ["O", 0.2717, 0.883, 0.7589], ["O", 0.7874, 0.0162, 0.5545], ["B", 0.6724, 0.3222, 0.8716], ["O", 0.6369, 0.7491, 0.6073], ["B", 0.5182, 0.9868, 0.5272], ["O", 0.9719, 0.1317, 0.845], ["O", 0.8655, 0.2676, 0.8381], ["O", 0.0169, 0.6419, 0.8692], ["O", 0.948, 0.2754, 0.5581], ["B", 0.2471, 0.3239, 0.6088], ["Y", 0.9523, 0.7259, 0.677], ["O", 0.566, 0.0492, 0.6476], ["B", 0.8073, 0.0598, 0.7069], ["B", 0.5213, 0.4548, 0.5293], ["B", 0.2455, 0.8577, 0.5847], ["O", 0.676, 0.1277, 0.9256], ["O", 0.8475, 0.6649, 0.8483], ["B", 0.0946, 0.5993, 0.9552], ["O", 0.0887, 0.0038, 0.8369], ["O", 0.1483, 0.0772, 0.6761], ["B", 0.28, 0.1706, 0.7469], ["O", 0.5107, 0.8896, 0.6716], ["O", 0.4994, 0.085, 0.9898], ["O", 0.5654, 0.3273, 0.8787], ["O", 0.402, 0.7412, 0.8028], ["O", 0.7702, 0.6584, 0.5505], ["O", 0.6703, 0.6932, 0.4956], ["B", 0.4341, 0.8266, 0.6834], ["O", 0.9157, 0.0151, 0.4901], ["O", 0.0939, 0.9425, 0.6372], ["O", 0.1256, 0.6244, 0.4595], ["B", 0.513, 0.9986, 0.6736], ["O", 0.9103, 0.5643, 0.7042], ["B", 0.5219, 0.421, 0.8887], ["O", 0.1904, 0.3933, 0.9107], ["Y", 0.4575, 0.4618, 0.6187], ["O", 0.7664, 0.569, 0.9589], ["O", 0.5019, 0.1404, 0.4895], ["O", 0.7405, 0.9806, 0.695], ["O", 0.3702, 0.3634, 0.4573], ["O", 0.5926, 0.6579, 0.5524], ["B", 0.2017, 0.7428, 0.6918], ["B", 0.8029, 0.2452, 0.7293], ["O", 0.7377, 0.6801, 0.7692], ["B", 0.1689, 0.5305, 0.737], ["O", 0.3913, 0.5492, 0.6793], ["B", 0.1616, 0.64, 0.4931], ["O", 0.3723, 0.1095, 0.8593], ["O", 0.4857, 0.9353, 0.4946], ["Y", 0.512, 0.1473, 0.8928], ["O", 0.378, 0.3844, 0.9729], ["B", 0.8116, 0.5671, 0.6871], ["B", 0.2025, 0.4852, 0.5227], ["O", 0.0127, 0.0529, 0.5665], ["O", 0.1724, 0.5663, 0.772], ["O", 0.9956, 0.3728, 0.6477], ["B", 0.8067, 0.3458, 0.8277], ["O", 0.6568, 0.1266, 0.4593], ["B", 0.7117, 0.9527, 0.5368], ["O", 0.9392, 0.2578, 0.9614], ["O", 0.8031, 0.8631, 0.8285], ["B", 0.1208, 0.1699, 0.9467], ["B", 0.4956, 0.8975, 0.9362], ["O", 0.1045, 0.8423, 0.7747], ["B", 0.7065, 0.0266, 0.9188], ["B", 0.0807, 0.3114, 0.6484], ["O", 0.4692, 0.8569, 0.968], ["O", 0.4672, 0.2232, 0.6907], ["O", 0.1842, 0.2536, 0.8686], ["B", 0.6398, 0.019, 0.6238], ["O", 0.0185, 0.667, 0.9604], ["O", 0.4488, 0.0029, 0.5543], ["O", 0.7342, 0.2825, 0.8964], ["O", 0.7757, 0.4448, 0.7468], ["O", 0.3831, 0.1508, 0.7429], ["O", 0.7799, 0.7349, 0.9336], ["B", 0.7835, 0.0658, 0.5865], ["B", 0.3479, 0.0153, 0.5617], ["O", 0.1501, 0.6615, 0.8259], ["B", 0.7252, 0.6623, 0.9566], ["O", 0.8546, 0.3364, 0.6092], ["O", 0.5695, 0.5067, 0.8781], ["O", 0.1839, 0.6034, 0.9748], ["B", 0.8505, 0.9347, 0.4857], ["B", 0.4772, 0.7722, 0.7791], ["O", 0.4562, 0.9515, 0.8612], ["O", 0.3483, 0.8649, 0.7007], ["O", 0.5162, 0.3732, 0.661], ["B", 0.1525, 0.3109, 0.5216], ["B", 0.2665, 0.786, 0.5238], ["O", 0.9222, 0.4539, 0.4663], ["O", 0.9171, 0.5023, 0.6111], ["B", 0.6796, 0.6735, 0.5314], ["O", 0.9154, 0.4306, 0.5298], ["B", 0.9905, 0.8895, 0.8952], ["O", 0.1675, 0.5402, 0.8734], ["O", 0.9952, 0.6609, 0.6268], ["O", 0.6869, 0.8596, 0.5583], ["B", 0.861, 0.3889, 0.7638], ["O", 0.3007, 0.9439, 0.5834], ["B", 0.357, 0.8648, 0.7381], ["B", 0.3671, 0.6515, 0.6778], ["O", 0.2275, 0.3056, 0.4901], ["O", 0.5737, 0.7403, 0.7833], ["O", 0.7899, 0.6581, 0.6726], ["O", 0.8444, 0.8534, 0.665], ["B", 0.8653, 0.6262, 0.5417], ["O", 0.9284, 0.8827, 0.7818], ["O", 0.9416, 0.6277, 0.5662], ["O", 0.0802, 0.5288, 0.7169], ["O", 0.0949, 0.1121, 0.4674], ["O", 0.2587, 0.504, 0.7212], ["Y", 0.7373, 0.7889, 0.8739], ["O", 0.9553, 0.4373, 0.7507], ["O", 0.0305, 0.1071, 0.6282], ["O", 0.884, 0.5938, 0.506], ["O", 0.5218, 0.8411, 0.9055], ["O", 0.543, 0.4813, 0.4971], ["O", 0.7854, 0.1424, 0.7257], ["Y", 0.9992, 0.1383, 0.5185], ["B", 0.2465, 0.1853, 0.5607], ["O", 0.8595, 0.3677, 0.001], ["B", 0.2995, 0.382, 0.4822], ["O", 0.0026, 0.6209, 0.7895], ["O", 0.1679, 0.4039, 0.5416], ["B", 0.705, 0.0749, 0.856], ["B", 0.7498, 0.2378, 0.5232], ["B", 0.1874, 0.8247, 0.7526], ["O", 0.8295, 0.2258, 0.4992], ["O", 0.1476, 0.3119, 0.6202], ["O", 0.7588, 0.9152, 0.5023], ["B", 0.1563, 0.1755, 0.69], ["O", 0.8689, 0.0987, 0.6041], ["O", 0.1216, 0.1378, 0.983], ["O", 0.377, 0.3787, 0.7033], ["O", 0.4864, 0.0039, 0.9322], ["B", 0.456, 0.3267, 0.6847], ["O", 0.2865, 0.2428, 0.5875], ["B", 0.6543, 0.7303, 0.7575], ["B", 0.4211, 0.7093, 0.8377], ["O", 0.4611, 0.6178, 0.8462], ["O", 0.0353, 0.146, 0.9258], ["O", 0.706, 0.9928, 0.8827], ["B", 0.1485, 0.8567, 0.6419], ["B", 0.0004, 0.8352, 0.7605], ["B", 0.9722, 0.0817, 0.5979], ["Y", 0.21, 0.1282, 0.833], ["O", 0.7104, 0.3657, 0.8405], ["O", 0.2267, 0.1933, 0.7156], ["O", 0.286, 0.4748, 0.4995], ["O", 0.0801, 0.5223, 0.9299], ["B", 0.9267, 0.4054, 0.6224], ["O", 0.728, 0.9573, 0.9444], ["O", 0.8534, 0.1597, 0.9172], ["O", 0.1936, 0.7444, 0.7289], ["O", 0.1614, 0.2153, 0.5408], ["B", 0.553, 0.6042, 0.8646], ["O", 0.0463, 0.3128, 0.5069], ["O", 0.6928, 0.0873, 0.6048], ["O", 0.8569, 0.2813, 0.7578]]}, "structure_after_r2scan": {"lattice_angstrom": [[13.113, 0.0, 0.0], [0.0, 13.113, 0.0], [0.0, 0.0, 36.691]], "sites_fractional": [["In", 0.0025, 0.0011, 0.4421], ["In", 0.2019, 0.2072, 0.4441], ["In", 0.0315, 0.5391, 0.4333], ["In", 0.2566, 0.7535, 0.4398], ["In", 0.5152, 0.0191, 0.4418], ["In", 0.7566, 0.2229, 0.4451], ["In", 0.4862, 0.4674, 0.4439], ["In", 0.7592, 0.7729, 0.4571], ["Sb", 0.1299, 0.3738, 0.4], ["Sb", 0.3676, 0.1287, 0.403], ["Sb", 0.1256, 0.875, 0.3996], ["Sb", 0.3834, 0.6181, 0.4024], ["Sb", 0.64, 0.3706, 0.4041], ["Sb", 0.881, 0.1209, 0.396], ["Sb", 0.6297, 0.8723, 0.4044], ["Sb", 0.8686, 0.6454, 0.4027], ["In", 0.0024, 0.256, 0.3555], ["In", 0.2532, 0.0012, 0.3567], ["In", 0.9977, 0.7515, 0.356], ["In", 0.2546, 0.5003, 0.3567], ["In", 0.5023, 0.2541, 0.3591], ["In", 0.7458, 0.9947, 0.3567], ["In", 0.5034, 0.7521, 0.3584], ["In", 0.7564, 0.5059, 0.3587], ["Sb", 0.125, 0.125, 0.3127], ["Sb", 0.375, 0.375, 0.3127], ["Sb", 0.125, 0.625, 0.3127], ["Sb", 0.375, 0.875, 0.3127], ["Sb", 0.625, 0.125, 0.3127], ["Sb", 0.875, 0.375, 0.3127], ["Sb", 0.625, 0.625, 0.3127], ["Sb", 0.875, 0.875, 0.3127], ["In", 0.0, 0.0, 0.268], ["In", 0.25, 0.25, 0.268], ["In", 0.0, 0.5, 0.268], ["In", 0.25, 0.75, 0.268], ["In", 0.5, 0.0, 0.268], ["In", 0.75, 0.25, 0.268], ["In", 0.5, 0.5, 0.268], ["In", 0.75, 0.75, 0.268], ["Sb", 0.125, 0.375, 0.2234], ["Sb", 0.375, 0.125, 0.2234], ["Sb", 0.125, 0.875, 0.2234], ["Sb", 0.375, 0.625, 0.2234], ["Sb", 0.625, 0.375, 0.2234], ["Sb", 0.875, 0.125, 0.2234], ["Sb", 0.625, 0.875, 0.2234], ["Sb", 0.875, 0.625, 0.2234], ["In", 0.0, 0.25, 0.1787], ["In", 0.25, 0.0, 0.1787], ["In", 0.0, 0.75, 0.1787], ["In", 0.25, 0.5, 0.1787], ["In", 0.5, 0.25, 0.1787], ["In", 0.75, 0.0, 0.1787], ["In", 0.5, 0.75, 0.1787], ["In", 0.75, 0.5, 0.1787], ["Sb", 0.125, 0.125, 0.134], ["Sb", 0.375, 0.375, 0.134], ["Sb", 0.125, 0.625, 0.134], ["Sb", 0.375, 0.875, 0.134], ["Sb", 0.625, 0.125, 0.134], ["Sb", 0.875, 0.375, 0.134], ["Sb", 0.625, 0.625, 0.134], ["Sb", 0.875, 0.875, 0.134], ["In", 0.0037, 0.994, 0.0892], ["In", 0.2366, 0.2648, 0.093], ["In", 0.0005, 0.5008, 0.0899], ["In", 0.254, 0.747, 0.0873], ["In", 0.4961, 0.0055, 0.0901], ["In", 0.7472, 0.2481, 0.0867], ["In", 0.5034, 0.495, 0.0879], ["In", 0.75, 0.7503, 0.0915], ["Sb", 0.136, 0.3904, 0.0426], ["Sb", 0.3622, 0.1392, 0.0533], ["Sb", 0.1291, 0.876, 0.0417], ["Sb", 0.3858, 0.6234, 0.0419], ["Sb", 0.6135, 0.3619, 0.0397], ["Sb", 0.8715, 0.1076, 0.0431], ["Sb", 0.6308, 0.8811, 0.0486], ["Sb", 0.8695, 0.6213, 0.0487], ["In", 0.0162, 0.2391, 0.0124], ["In", 0.2388, 0.0329, 0.0053], ["In", 0.9912, 0.7481, 0.005], ["In", 0.2779, 0.4926, 0.9939], ["In", 0.4794, 0.2284, 0.9984], ["In", 0.7693, 0.9588, 0.9971], ["In", 0.5334, 0.7396, 0.0042], ["In", 0.7594, 0.4829, 0.0043], ["B", 0.976, 0.3585, 0.5327], ["B", 0.5983, 0.1474, 0.495], ["O", 0.4193, 0.7187, 0.672], ["O", 0.9565, 0.7779, 0.8379], ["O", 0.6453, 0.6486, 0.9831], ["O", 0.2719, 0.9385, 0.8462], ["O", 0.7172, 0.3318, 0.6998], ["O", 0.3032, 0.4053, 0.6132], ["O", 0.3384, 0.0112, 0.9636], ["B", 0.0901, 0.592, 0.8568], ["Y", 0.1348, 0.8395, 0.8441], ["B", 0.8613, 0.1526, 0.837], ["O", 0.6275, 0.7713, 0.7193], ["O", 0.783, 0.0852, 0.8361], ["O", 0.6232, 0.035, 0.5223], ["O", 0.7575, 0.2653, 0.9558], ["O", 0.8826, 0.8751, 0.46], ["O", 0.4965, 0.426, 0.5597], ["O", 0.3562, 0.8525, 0.5216], ["O", 0.2422, 0.6786, 0.6753], ["O", 0.6506, 0.923, 0.6176], ["B", 0.925, 0.5146, 0.5033], ["O", 0.2261, 0.8154, 0.5629], ["Y", 0.818, 0.5838, 0.7917], ["O", 0.6432, 0.2307, 0.5125], ["B", 0.3613, 0.983, 0.8553], ["B", 0.8133, 0.9567, 0.6819], ["O", 0.1681, 0.5827, 0.5271], ["B", 0.8405, 0.7956, 0.9437], ["O", 0.4179, 0.7509, 0.8659], ["B", 0.0855, 0.0657, 0.6485], ["B", 0.3944, 0.1352, 0.7015], ["B", 0.8447, 0.3109, 0.5744], ["B", 0.4217, 0.3492, 0.9403], ["O", 0.5257, 0.6097, 0.6075], ["O", 0.2294, 0.8452, 0.6253], ["O", 0.7581, 0.2782, 0.5576], ["O", 0.2282, 0.1498, 0.7822], ["B", 0.645, 0.8543, 0.5882], ["B", 0.7541, 0.2013, 0.923], ["B", 0.9595, 0.5092, 0.7208], ["O", 0.2215, 0.7445, 0.5028], ["O", 0.4212, 0.0374, 0.69], ["O", 0.9692, 0.8052, 0.7327], ["O", 0.8666, 0.0399, 0.6955], ["O", 0.0643, 0.8448, 0.8965], ["B", 0.9273, 0.6823, 0.8518], ["O", 0.3686, 0.8576, 0.4558], ["O", 0.6084, 0.1171, 0.8501], ["O", 0.7258, 0.5066, 0.6833], ["B", 0.3129, 0.471, 0.6964], ["O", 0.0939, 0.2863, 0.6759], ["O", 0.8692, 0.8323, 0.9773], ["B", 0.1814, 0.2762, 0.9001], ["O", 0.935, 0.9666, 0.88], ["B", 0.9392, 0.1701, 0.9326], ["O", 0.4396, 0.8497, 0.7509], ["O", 0.2909, 0.0918, 0.549], ["B", 0.0814, 0.6034, 0.7926], ["O", 0.8334, 0.4093, 0.7982], ["B", 0.4402, 0.025, 0.9639], ["O", 0.4396, 0.4109, 0.9103], ["O", 0.8848, 0.8211, 0.9112], ["O", 0.1221, 0.818, 0.6756], ["O", 0.1961, 0.2057, 0.9294], ["B", 0.9517, 0.6251, 0.6054], ["B", 0.8815, 0.8406, 0.8187], ["B", 0.7289, 0.4318, 0.7092], ["B", 0.5823, 0.669, 0.5867], ["O", 0.6172, 0.6586, 0.8634], ["B", 0.1264, 0.4677, 0.9052], ["B", 0.4692, 0.8375, 0.8744], ["B", 0.401, 0.8821, 0.4893], ["Y", 0.6659, 0.8009, 0.6661], ["B", 0.9892, 0.0259, 0.8562], ["O", 0.4596, 0.2508, 0.9411], ["B", 0.8464, 0.2958, 0.9705], ["O", 0.2599, 0.8811, 0.7588], ["O", 0.7773, 0.0198, 0.5563], ["B", 0.6742, 0.3064, 0.8695], ["O", 0.6244, 0.7588, 0.6034], ["B", 0.5139, 0.0335, 0.5205], ["O", 0.9575, 0.1207, 0.8456], ["O", 0.8565, 0.2519, 0.8265], ["O", 0.9979, 0.6222, 0.8695], ["O", 0.9395, 0.2873, 0.5574], ["B", 0.247, 0.3247, 0.6044], ["Y", 0.9399, 0.7425, 0.68], ["O", 0.5359, 0.048, 0.6402], ["B", 0.7672, 0.0742, 0.7028], ["B", 0.5193, 0.4565, 0.5286], ["B", 0.2608, 0.8762, 0.5913], ["O", 0.6714, 0.1236, 0.9252], ["O", 0.8297, 0.6516, 0.8484], ["B", 0.0958, 0.5986, 0.955], ["O", 0.0794, 0.995, 0.8417], ["O", 0.1456, 0.1079, 0.6749], ["B", 0.2484, 0.1664, 0.7471], ["O", 0.4854, 0.8848, 0.6647], ["O", 0.5032, 0.0737, 0.9869], ["O", 0.5698, 0.3119, 0.8806], ["O", 0.401, 0.7463, 0.8018], ["O", 0.7766, 0.6862, 0.55], ["O", 0.6768, 0.695, 0.4938], ["B", 0.4124, 0.821, 0.6792], ["O", 0.9148, 0.0223, 0.492], ["O", 0.0986, 0.9645, 0.6393], ["O", 0.1399, 0.6342, 0.464], ["B", 0.4806, 0.9941, 0.6647], ["O", 0.8908, 0.5756, 0.7026], ["B", 0.5213, 0.4057, 0.8869], ["O", 0.1607, 0.3726, 0.9134], ["Y", 0.4543, 0.4637, 0.6175], ["O", 0.779, 0.5579, 0.9558], ["O", 0.4936, 0.1258, 0.4997], ["O", 0.7106, 0.9884, 0.6899], ["O", 0.3689, 0.3662, 0.4555], ["O", 0.6006, 0.655, 0.5502], ["B", 0.1862, 0.7495, 0.6931], ["B", 0.7597, 0.2593, 0.7224], ["O", 0.73, 0.6883, 0.7643], ["B", 0.1469, 0.5288, 0.7341], ["O", 0.3649, 0.5458, 0.675], ["B", 0.1711, 0.65, 0.4988], ["O", 0.3657, 0.0861, 0.8617], ["O", 0.4834, 0.9469, 0.4925], ["Y", 0.5053, 0.1378, 0.8934], ["O", 0.3749, 0.3829, 0.9713], ["B", 0.7938, 0.5846, 0.6852], ["B", 0.2106, 0.4875, 0.524], ["O", 0.0005, 0.0709, 0.5691], ["O", 0.1505, 0.5582, 0.7699], ["O", 0.9972, 0.3892, 0.6376], ["B", 0.7969, 0.3334, 0.8211], ["O", 0.6339, 0.1257, 0.4593], ["B", 0.7017, 0.966, 0.5344], ["O", 0.9401, 0.2499, 0.9584], ["O", 0.788, 0.85, 0.8308], ["B", 0.1197, 0.1546, 0.9455], ["B", 0.5132, 0.8863, 0.9333], ["O", 0.0957, 0.838, 0.7788], ["B", 0.7014, 0.0223, 0.9184], ["B", 0.0799, 0.3271, 0.6421], ["O", 0.4946, 0.8409, 0.9646], ["O", 0.4271, 0.2166, 0.6826], ["O", 0.1883, 0.2483, 0.8659], ["B", 0.6192, 0.0255, 0.6196], ["O", 0.0207, 0.6675, 0.9601], ["O", 0.4599, 0.018, 0.5535], ["O", 0.7434, 0.2648, 0.8913], ["O", 0.7545, 0.4573, 0.7443], ["O", 0.3406, 0.1351, 0.733], ["O", 0.7563, 0.7316, 0.9385], ["B", 0.7692, 0.0744, 0.587], ["B", 0.3611, 0.0237, 0.5629], ["O", 0.129, 0.642, 0.8258], ["B", 0.7248, 0.6439, 0.9595], ["O", 0.8432, 0.3681, 0.6044], ["O", 0.5619, 0.4885, 0.8715], ["O", 0.1881, 0.6038, 0.9725], ["B", 0.85, 0.9418, 0.4871], ["B", 0.4722, 0.7837, 0.7776], ["O", 0.453, 0.9305, 0.8594], ["O", 0.3324, 0.8561, 0.7004], ["O", 0.4969, 0.3702, 0.661], ["B", 0.1554, 0.3141, 0.5216], ["B", 0.2684, 0.8037, 0.5297], ["O", 0.9409, 0.4729, 0.4708], ["O", 0.9066, 0.5319, 0.6141], ["B", 0.6859, 0.6825, 0.53], ["O", 0.9338, 0.4522, 0.534], ["B", 0.9685, 0.8781, 0.8967], ["O", 0.144, 0.5141, 0.8718], ["O", 0.9944, 0.6847, 0.6303], ["O", 0.6585, 0.8759, 0.5536], ["B", 0.839, 0.3906, 0.758], ["O", 0.3243, 0.9559, 0.5889], ["B", 0.345, 0.866, 0.7374], ["B", 0.3409, 0.6483, 0.6749], ["O", 0.2266, 0.3103, 0.489], ["O", 0.5704, 0.7551, 0.781], ["O", 0.7794, 0.6758, 0.6696], ["O", 0.8331, 0.8689, 0.666], ["B", 0.8721, 0.6508, 0.5435], ["O", 0.9216, 0.8846, 0.7882], ["O", 0.9458, 0.6538, 0.5691], ["O", 0.059, 0.5345, 0.7137], ["O", 0.0916, 0.1176, 0.4675], ["O", 0.2356, 0.5014, 0.7181], ["Y", 0.7202, 0.7769, 0.8761], ["O", 0.9335, 0.4331, 0.7434], ["O", 0.0119, 0.1195, 0.6317], ["O", 0.895, 0.6137, 0.5087], ["O", 0.5438, 0.833, 0.9017], ["O", 0.5414, 0.485, 0.4966], ["O", 0.7316, 0.1595, 0.7165], ["Y", 0.9962, 0.1473, 0.5194], ["B", 0.2491, 0.1832, 0.5587], ["O", 0.8625, 0.3591, 0.9986], ["B", 0.2999, 0.3851, 0.4811], ["O", 0.9808, 0.6114, 0.7883], ["O", 0.1755, 0.4051, 0.5421], ["B", 0.695, 0.066, 0.8546], ["B", 0.7433, 0.2454, 0.5224], ["B", 0.1753, 0.822, 0.7546], ["O", 0.8213, 0.2319, 0.4979], ["O", 0.1465, 0.3107, 0.6145], ["O", 0.7577, 0.921, 0.5022], ["B", 0.14, 0.2037, 0.6912], ["O", 0.8521, 0.1114, 0.6054], ["O", 0.1222, 0.1299, 0.9822], ["O", 0.3447, 0.3732, 0.6973], ["O", 0.4893, 0.9899, 0.9298], ["B", 0.426, 0.3219, 0.6801], ["O", 0.2903, 0.2429, 0.5847], ["B", 0.6457, 0.7395, 0.7536], ["B", 0.4286, 0.6973, 0.8334], ["O", 0.4646, 0.601, 0.8351], ["O", 0.0323, 0.129, 0.9255], ["O", 0.6997, 0.9886, 0.8826], ["B", 0.1514, 0.8786, 0.6461], ["B", 0.991, 0.8402, 0.765], ["B", 0.9564, 0.0962, 0.6004], ["Y", 0.2062, 0.1117, 0.8355], ["O", 0.7038, 0.3504, 0.8374], ["O", 0.1789, 0.215, 0.725], ["O", 0.29, 0.4772, 0.4991], ["O", 0.0762, 0.5181, 0.9317], ["B", 0.92, 0.4307, 0.6183], ["O", 0.722, 0.9532, 0.9444], ["O", 0.8501, 0.1421, 0.9185], ["O", 0.1747, 0.7439, 0.7301], ["O", 0.1638, 0.2158, 0.539], ["B", 0.5491, 0.5853, 0.8577], ["O", 0.0476, 0.3204, 0.5087], ["O", 0.6756, 0.097, 0.6036], ["O", 0.8233, 0.2853, 0.7496]]}, "definitions": "The barrier for holes is the channel's valence edge less the insulator's, and that for electrons is the insulator's conduction edge less the channel's. By our own rule, the glass's valence edge passes over one filled level for every 20 anions, which in oxides usually puts it 0.2 to 0.7 eV under the highest, and with nitrogen can put it further. Its conduction edge passes over up to as many empty levels that are spread over fewer than ten atoms.", "notes_on_the_results": {"caveats": ["The channel has next to no gap in this calculation, and any that the real one has would lower the barrier for electrons."]}, "run_times": ["r²SCAN and HSE06 on the channel's crystal in our DFT code (8 atoms): 59 s on 16 vCPUs (AMD EPYC).", "melt, quench and vibrations of the glass with PET-MAD, 6 runs (125 atoms): 1,963 to 2,619 s each on 4 vCPUs (AMD EPYC).", "r²SCAN relaxation of the glass in our DFT code, 6 runs (125 atoms): 328 to 1,206 s each on 16 vCPUs (Intel Xeon).", "levels of the glass in our DFT code, once with HSE06 and twice with dielectric-dependent PBE0, 6 runs (125 atoms): 418 to 707 s each on 16 vCPUs (Intel Xeon).", "melt and quench of the insulator on the channel with PET-MAD, 10 runs (325 atoms): 1,484 to 2,326 s each on 16 vCPUs (AMD EPYC, Intel Xeon).", "r²SCAN relaxation of the stack in our DFT code, 10 runs (325 atoms): 506 to 1,696 s each on 16 vCPUs (AMD EPYC, Intel Xeon)."]}